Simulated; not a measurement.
{"formula": "LaHfSbO6", "space_group": "P312", "property": "dielectric response", "method": {"name": "r²SCAN perturbation theory, at 0 K", "program": "dft", "known_error": "In our tests against measurements, in r²SCAN, electronic permittivities under 5, in transition metals' compounds, were typically 10% off (4 crystals), and static ones under 20 were 4% off (85, mostly measured at room temperature)."}, "notes": ["The indices and the reflectance, at normal incidence, hold well below the gap and above the vibrations, and the polarisability is by Clausius and Mossotti's relation. A single permittivity is a mean over directions, and the single index and the reflectance follow from the mean electronic permittivity. The principal indices are listed lowest first, and the birefringence is their spread.", "Tensors have x along a and y in the plane of a and b, and a Born tensor is that of the atom at its site's listed position, with a row for each direction of the field.", "The listed frequencies are harmonic, at Γ and transverse, with each degenerate set given once. Stability away from Γ wasn't calculated.", "The static permittivity is for a cell that keeps its shape, so it leaves out any part from a piezoelectric strain.", "The values leave out spin–orbit coupling.", "The remaining notes are on the crystal's structure and ground state.", "The gap in r²SCAN is typically 20 to 30% too narrow, by our tests."], "structure": {"cell": {"a": 5.394, "c": 5.153}, "sites": [["La", "1a", 0, 0, 0], ["Hf", "1d", "1/3", "2/3", 0.5], ["Sb", "1f", "2/3", "1/3", 0.5], ["O", "6l", 0.3747, 0.0131, 0.285]], "relaxed_in": "r²SCAN", "starting_structure": "a calculated one, made by putting other elements into a structure from the Materials Project or the Crystallography Open Database and relaxing it with the learned potential PET-OMat"}, "values": {"static_permittivity": 16.7, "electronic_permittivity": 3.81, "ionic_permittivity": 12.9, "refractive_index": 1.95, "principal_refractive_indices": [1.871, 1.993, 1.993], "birefringence": 0.121, "reflectance_below_the_gap": 0.104, "electronic_polarisability_Å3_per_formula_unit": 15.0, "static_permittivity_tensor": [[17.3, 0, 0], [0, 17.3, 0], [0, 0, 15.6]], "electronic_permittivity_tensor": [[3.97, 0, 0], [0, 3.97, 0], [0, 0, 3.5]], "born_charges_e": [{"site": "La", "mean": 4.46, "tensor": [[4.21, 0, 0], [0, 4.21, 0], [0, 0, 4.96]]}, {"site": "Hf", "mean": 4.85, "tensor": [[5.5, 0, 0], [0, 5.5, 0], [0, 0, 3.57]]}, {"site": "Sb", "mean": 4.6, "tensor": [[5.07, 0, 0], [0, 5.07, 0], [0, 0, 3.65]]}, {"site": "O", "mean": -2.32, "tensor": [[-2.16, 0.16, -0.85], [0.1, -2.76, 0.14], [-0.89, 0.11, -2.03]]}], "infrared_active_frequencies_cm-1": [98, 121, 123, 203, 243, 253, 309, 432, 453, 481, 504, 545, 600], "permittivity_that_each_adds": [1.15, 3.29, 1.56, 0.7, 0.26, 1.68, 0.77, 2.14, 0.9, 0.0, 0.25, 0.14, 0.09], "other_optical_frequencies_cm-1": [329, 657, 660], "highest_polar_longitudinal_frequency_cm-1": 683}, "ground_state": {"method": "r²SCAN", "program": "dft", "energy_above_hull_meV_per_atom": 37, "magnetic_order": "none"}, "notes_on_the_results": {"notes": ["Of the 12.9 that the ions add to the mean permittivity, 3.29 comes from the vibration at 121 cm⁻¹ (kinetic energy 74% La and 12% Hf), 2.14 from that at 432 cm⁻¹ (89% O and 10% Sb) and 1.68 from that at 253 cm⁻¹ (70% O and 24% Hf). The lowest vibration that adds 0.1 or more is at 98 cm⁻¹ (42% Sb, 34% Hf and 19% O), and adds 1.15. The polar vibrations' mean frequency, weighted by what each adds and taken over inverse squares, is 158 cm⁻¹.", "The lowest optical vibration's kinetic energy is 42% Sb, 34% Hf and 19% O, and the highest one's 100% O."]}, "run_times": {"this_property": ["r²SCAN DFPT Γ-point phonons, permittivity and Born charges with their ground state (9 atoms, 81 k-points, further k-points of its own for the field's response): 18 s on 16 vCPUs (AMD EPYC)."]}}